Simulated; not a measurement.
{"formula": "CsAgYCl5", "space_group": "C2/c", "property": "refractive index and optical absorption", "method": {"name": "r²SCAN+rVV10 by independent particles, moved to HSE06's gap, without excitons, local fields, phonons or spin–orbit coupling", "program": "dft", "known_error": "In our tests on 54 crystals with direct gaps over 1.2 eV, it missed the refractive index measured below the gap by 3% on average, while Abbe numbers were about a quarter too high, and absorption near the edge was often only half the measured."}, "notes": ["The onsets rest on HSE06's gap, which is too narrow in such halides, and leave out excitons, which lower a real edge and so take back part of that error. In our tests on five, that gap lay from 1.5 eV under the measured edge of absorption to 0.3 above it.", "The remaining notes are on the crystal's structure and ground state.", "r²SCAN+rVV10 puts Cu's and Ag's filled d levels too high, so such a compound's gap is typically 1 to 2 eV too narrow, and can close."], "structure": {"cell": {"a": 8.493, "b": 12.288, "c": 9.933, "beta": 106.16}, "sites": [["Cs", "4e", 0, 0.3496, 0.25], ["Ag", "4e", 0, 0.6723, 0.25], ["Y", "4a", 0, 0, 0], ["Cl", "4e", 0, 0.0713, 0.25], ["Cl", "8f", 0.0989, 0.1961, 0.587], ["Cl", "8f", 0.1931, 0.4348, 0.9557]], "relaxed_in": "r²SCAN+rVV10", "starting_structure": "a calculated one from the Alexandria database"}, "values": {"refractive_index_at_long_wavelengths": 1.72, "electronic_permittivity": 2.95, "refractive_index_at_589_nm": 1.75, "refractive_index_at_589_nm_by_polarisation": {"at 29° from a": 1.72, "at 45° from c": 1.76, "along b": 1.76}, "birefringence_at_long_wavelengths": 0.036, "birefringence_at_589_nm": 0.04, "abbe_number": 37, "onset_of_direct_absorption_at_1_per_μm_eV": 5.09, "onset_above_band_gap_eV": 0.29, "onset_of_direct_absorption_at_10_per_μm_eV": 5.63, "direct_absorption_at_589_nm_per_μm": 0, "efficiency_of_an_ideal_solar_cell_0.5_μm_thick_by_direct_absorption_percent": 0.0}, "ground_state": {"method": "r²SCAN+rVV10", "program": "dft", "energy_above_hull_meV_per_atom": 59, "magnetic_order": "none"}, "notes_on_the_results": {"notes": ["Every transition is moved up by 1.05 eV, which makes the least direct gap 4.80 eV, as in HSE06. That is also its band gap.", "The transition across r²SCAN+rVV10's least direct gap, at Γ, is weak: its Kane energy 2|p|²/m is 0.39 eV, as a mean over polarisations. The first transition at that point whose mean Kane energy is 1 eV or more lies 0.99 eV higher.", "Some polarisation reaches 1 per μm at 4.85 eV, and at 5.26 eV all of them do, a spread of 0.41 eV. The first polarisation lies at 3° from a and the last at 3° from c, 79° apart.", "Up to 12 eV, the mean ε₂, smoothed by 0.1 eV, has peaks of 1.7 at 6.0 eV, 2.7 at 8.4 eV, 3.3 at 9.4 eV and 3.3 at 11.0 eV."]}, "run_times": {"this_property": ["HSE06 single point with band energies (16 atoms, 12 k-points, bands at 4 k-points): 21 s on 16 vCPUs (Intel Xeon).", "r²SCAN+rVV10 single point with independent-particle optics (16 atoms, 45 k-points, 171 bands, k·p interpolation between the k-points): 35 s on 16 vCPUs (Intel Xeon).", "r²SCAN+rVV10 single point with independent-particle optics (16 atoms, 45 k-points, 1 k-point for the optics, 52 empty bands): 24 s on 16 vCPUs (Intel Xeon).", "Together these used 21 vCPU-minutes."]}}